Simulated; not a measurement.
{"formula": "Ti5NbC6", "space_group": "C2/m", "property": "orbital make-up of the electronic states", "method": {"name": "r²SCAN, with Löwdin's projections of the states", "program": "our DFT code", "known_error": "In our tests on 61 crystals, our DFT code and VASP agreed within 0.05 eV on a centre and 1 point on a share nine times in ten, but another choice of orbitals often changes a share by 10 to 60% of itself, and typically moves a centre by 0.1 eV, or by 0.3 for an early metal's d and 0.7 for a metal's p."}, "notes": ["Our DFT code projects the states on free atoms' orbitals, made orthogonal by Löwdin's method, and our own script averages over energy, so counts and shares are approximate.", "A shell's centre is the mean energy of the middle 80% of its filled states, over all its element's atoms, and its marks are the means around their 10% and 90% points. Its count includes its share of the bonds, so a formally empty shell has one too.", "Energies are from the Fermi level, and states are counted down to −17 eV. A shell may have gaps between its marks, so its centre is a mean and needn't be a level. Weight in a distant band can pull a mark far out, and the centre too.", "Densities of states are of both spins, and are converged to about 5%, except beside narrow peaks and in dips. Those at the Fermi level are averaged over about 0.1 eV, so beside a steep edge they take in its tail.", "The rest of the states lies in shells that aren't named, such as most elements' outer s, or in no orbital, as between the atoms. Most metals' empty p shells aren't projected on, so their neighbours' counts and shares take in part of that weight."], "structure": {"cell": {"a": 5.335, "b": 9.239, "c": 5.334, "beta": 109.47}, "sites": [["Ti", "2a", 0, 0, 0], ["Ti", "4g", 0, 0.3326, 0], ["Ti", "4h", 0, 0.1665, 0.5], ["Nb", "2d", 0, 0.5, 0.5], ["C", "4i", 0.2479, 0, 0.7513], ["C", "8j", 0.2481, 0.1679, 0.2481]], "relaxed_in": "r²SCAN", "starting_structure": "a calculated one from the Alexandria database"}, "values": {"filled_shells": {"Ti 3d": {"electrons_per_atom": 2.7, "centre_eV": null, "lower_mark_eV": null, "upper_mark_eV": -1.5}, "Nb 4d": {"electrons_per_atom": 3.8, "centre_eV": null, "lower_mark_eV": null, "upper_mark_eV": -2.0}, "C 2p": {"electrons_per_atom": 3.3, "centre_eV": -3.5, "lower_mark_eV": -5.3, "upper_mark_eV": -1.6}}, "states_at_the_fermi_level_per_eV_per_atom": 0.19, "mean_states_per_eV_per_atom_in_ranges_from_the_fermi_level": {"−1.5 to 0 eV": 0.17, "−0.3 to 0 eV": 0.17, "0 to 0.3 eV": 0.23, "0 to 1.5 eV": 0.34}, "shares_at_the_fermi_level_percent": {"Ti 3d": 50, "C 2p": 36, "Nb 4d": 11, "the rest": 3}, "states_at_the_fermi_level_per_eV_per_atom_of_its_element": {"Ti 3d": 0.23, "Nb 4d": 0.26, "C 2p": 0.14}}, "ground_state": {"method": "r²SCAN", "program": "our DFT code", "energy_above_hull_meV_per_atom": 0, "magnetic_order": "none"}, "notes_on_the_results": {"notes": ["Part of Ti 3d lies far down, among the s bands, which pull its lower mark down to −8.6 eV, and can pull its centre too, which comes out at −3.47 eV, so neither is given as a value.", "Part of Nb 4d lies far down, among the s bands, which pull its lower mark down to −10.7 eV, and can pull its centre too, which comes out at −4.59 eV, so neither is given as a value.", "Within 1.5 eV of the Fermi level the density of states, per eV and atom and averaged over about 0.1 eV, is highest (0.51) at the upper end of that range. Within 1.5 eV of the Fermi level it is lowest (0.11) at −0.70 eV."]}, "run_times": {"this_property": ["Our DFT code, r²SCAN single point with density of states (12 atoms, 448 k-points, 2,925-point k-mesh for the density of states): 33 s on 16 vCPUs (AMD EPYC)."]}}